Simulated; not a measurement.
{"formula": "LaY4Mg", "space_group": "P4/mmm", "property": "magnetic ground state among collinear orders", "method": {"name": "r²SCAN", "program": "dft", "known_error": "On metals with no moment on V to Ni or in an f shell in our tests, it told rightly whether a magnet has a net moment or is an antiferromagnet in 4 of 7, gave moments to 7 of 18 that have no magnetic order, and made weak magnets' moments several times too large. Its competing phases and elements may have used any of our builds. Put on one zero, their energies agreed within 0.13 meV per atom in nine of ten, but about one magnetic run in fifty ended in another state."}, "notes": ["The moments are spins alone, and a site's is that within a sphere whose radius is about 0.4 of its atom's shortest bond.", "A label such as Y1 counts that element's sites, in the structure's order.", "r²SCAN can give a metal moments that are too large, or that the real one lacks, and can choose the wrong order."], "caution": "Some of these results are doubtful; see the notes after them.", "values": {"magnetic_order": "antiferromagnetic", "kind_of_order_is_decided_in_this_method": true, "net_moment_μB_per_formula_unit": 0.0, "site_moments_μB": {"Y1": [0.3, -0.3], "Y2": [0.08, -0.08]}, "list_of_orders": [{"order": "the ground state's order (spins opposed in all of the Y1–Y1 pairs at 4.02 Å)", "energy_meV_per_magnetic_atom": -53}, {"order": "spins opposed in none of the Y1–Y1 pairs at 4.02 Å and all of the La–Y1 pairs at 4.91 Å (0.3 μB on La)", "energy_meV_per_magnetic_atom": 0}, {"order": "spins opposed in all of the Y1–Y1 pairs at 4.02 Å and all of the La–Y1 pairs at 4.91 Å (0.3 μB on La)", "energy_meV_per_magnetic_atom": 10.7}]}, "structure": {"cell": {"a": 3.77, "c": 13.674}, "sites": [["La", "1a", 0, 0, 0], ["Y", "2g", 0, 0, 0.3558], ["Y", "2h", 0.5, 0.5, 0.1816], ["Mg", "1d", 0.5, 0.5, 0.5]], "relaxed_in": "r²SCAN", "starting_structure": "a calculated one from the Alexandria database"}, "ground_state": {"method": "r²SCAN", "program": "dft", "energy_above_hull_meV_per_atom": 24}, "notes_on_the_results": {"notes": ["By their coarse meshes of k-points, the list's energies can be several meV off.", "Spins are parallel out to 3.77 Å, and opposed in all of the Y1–Y1 pairs at 3.94 Å and in none at 5.33 Å. The spins form alternating (001) layers, 3.9 to 9.7 Å apart.", "This is the lowest state found from 14 collinear starts. The list's distances and energies, per magnetic atom, are from rougher runs with fewer k-points, on the structure relaxed from parallel spins. With the two compared states relaxed and with the full k-points, this state lies 57 meV per magnetic atom below the state that parallel spins led to. Some spins of a parallel start turned over by themselves, so there is no relaxed parallel state to compare with. The list leaves out the state without moments, which lies at +45. The atoms that count as magnetic here are half of the Y."]}}